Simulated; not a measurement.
{"formula": "ScHf3Co4", "space_group": "Pmmm", "property": "magnetic moments under pressure", "method": {"name": "r²SCAN, from cells of slightly less and more volume with the shape and atoms relaxed, at 0 K", "program": "dft", "known_error": "In our tests of r²SCAN on three strongly magnetic metals, the net moment's fall with pressure was within 12% of the measured one in two of them, but three times too small in YFe₂, and in 29 crystals whose d ln m/d ln V was 1 or more, another meta-GGA found no magnetic order in half, and typically differed by a factor of two in the rest."}, "notes": ["The values leave out spin–orbit coupling.", "The remaining notes are on the crystal's structure and ground state.", "r²SCAN can give a metal moments that are too large, or that the real one lacks, and can choose the wrong order."], "values": {"log_moment_slope_with_log_volume": 1.51, "hydrostatic_bulk_modulus_GPa": 142}, "structure": {"cell": {"a": 3.158, "b": 4.473, "c": 8.955}, "sites": [["Sc", "1a", 0, 0, 0], ["Hf", "1c", 0, 0, 0.5], ["Hf", "2r", 0, 0.5, 0.2468], ["Co", "1f", 0.5, 0.5, 0], ["Co", "1h", 0.5, 0.5, 0.5], ["Co", "2s", 0.5, 0, 0.2562]], "relaxed_in": "r²SCAN", "starting_structure": "a calculated one from the Alexandria database"}, "ground_state": {"method": "r²SCAN", "program": "dft", "energy_above_hull_meV_per_atom": 0, "magnetic_order": "ferromagnetic"}, "notes_on_the_results": {"notes": ["With 2% less and more volume (steps of 0.02 in ln V), and the shape and atoms relaxed, in the same magnetic order, the pressure changes by +2.97 and −2.73 GPa, which is a bulk modulus of 142 GPa. Each 1% of volume changes a by 0.33%, b by 0.33% and c by 0.34%.", "The integral of the spin density's size, which is 0.97 μB per atom, changes by −3.00% when squeezed and by +3.03% when stretched, so d ln m/d ln V is 1.51. The net moment changes by +0.005 and −0.005 μB per formula unit."]}, "run_times": {"this_property": ["r²SCAN relaxation in a fixed cell, 6 runs (8 atoms, 704 k-points, spin-polarised): from 26 s (1 step) to 71 s (3 steps) on 16 vCPUs (Intel Xeon), summing to 4.8 min."]}}